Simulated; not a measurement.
{"formula": "Ba2LaAuO6", "space_group": "Fm-3m", "property": "relaxed structure and formation energy", "method": {"name": "r²SCAN", "program": "our DFT code", "known_error": "On oxides and halides in our tests, it missed measured formation enthalpies by 0.07 eV per atom and volumes by 1% on average. Its competing phases and elements may have used any of our builds. Put on one zero, their energies agreed within 0.13 meV per atom in nine of ten, but about one magnetic run in fifty ended in another state."}, "notes": ["A learned potential took the relaxation's first steps, and DFT finished it. No distortion of lower symmetry was looked for, except any that an order of spins or orbitals brings, so the crystal may be unstable against one.", "The values with spin–orbit coupling rest on a further run, with no atom moved. All the others leave it out. In our tests on six compounds, our DFT code and VASP differed by 0.01 eV per atom on average in the coupling's effect on the formation energy.", "The hull is built from a list of measured and predicted phases of these elements, in the same method. Most of those were relaxed by a learned potential and then loosely by DFT, which in a few left the potential's cell as it was.", "In our tests the cohesive energies of 22 transition metals missed by 0.4 eV per atom on average, and a compound carries its elements' errors in proportion.", "The formation energy is relative to bcc Ba, double hcp La, fcc Au and O₂ molecules.", "Our list of phases has no other structure of this formula, so none was compared.", "In our tests on compounds of Rh, Ir, Pd, Pt or Au with oxygen or a halogen, the gap in r²SCAN was typically 30 to 50% narrower than HSE06's, which may itself be too wide."], "values": {"formation_energy_eV_per_atom": -2.256, "energy_above_hull_meV_per_atom": 14, "cohesive_energy_eV_per_atom": 5.1, "band_gap_eV": 2.33, "gap_is_direct": true, "least_direct_gap_eV": 2.33, "density_g_per_cm3": 7.37, "volume_Å3_per_atom": 15.91, "magnetic_order": "none", "formation_energy_with_spin_orbit_eV_per_atom": -2.279, "band_gap_with_spin_orbit_eV": 2.25, "least_direct_gap_with_spin_orbit_eV": 2.26, "dimensions_of_bonding": 3, "is_polar": false, "nearest_neighbours_Å": {"Au–O": 1.99, "La–O": 2.31, "Ba–O": 3.05}, "neighbours": {"Ba": "12 O at 3.05 Å [BaO₁₂ cuboctahedron]", "La": "6 O at 2.31 Å [LaO₆ octahedron]", "Au": "6 O at 1.99 Å [AuO₆ octahedron]", "O": "1 Au at 1.99 Å, 1 La at 2.31 Å and 4 Ba at 3.05 Å"}, "shortest_distances_of_other_pairs_Å": {"Ba–La": 3.72, "Ba–Au": 3.72}, "lowest_mixture_of_other_formulas": [{"formula": "La3AuO6", "space_group": "P2/m", "share_of_atoms": 0.333, "formation_energy_eV_per_atom": -2.917, "structure_is_by_analogy": true}, {"formula": "BaO2", "space_group": "I4/mmm", "share_of_atoms": 0.3, "formation_energy_eV_per_atom": -2.087, "structure_is_from": "the Materials Project"}, {"formula": "Ba5Au2O8", "space_group": "I4/mmm", "share_of_atoms": 0.25, "formation_energy_eV_per_atom": -2.121, "structure_is_by_analogy": true}, {"formula": "BaAu2O4", "space_group": "I4_1/a", "share_of_atoms": 0.117, "formation_energy_eV_per_atom": -1.218, "structure_is_from": "the Materials Project"}], "energy_above_that_mixture_meV_per_atom": 14}, "structure": {"cell": {"a": 8.601}, "sites": [["Ba", "8c", 0.25, 0.25, 0.25], ["La", "4a", 0, 0, 0], ["Au", "4b", 0.5, 0.5, 0.5], ["O", "24e", 0.2683, 0, 0]], "relaxed_in": "r²SCAN", "before_relaxation": {"source": "a calculated one from the Open Quantum Materials Database", "space_group": "Fm-3m", "cell": {"a": 8.615}, "sites": [["Ba", "8c", 0.25, 0.25, 0.25], ["La", "4a", 0, 0, 0], ["Au", "4b", 0.5, 0.5, 0.5], ["O", "24e", 0.2661, 0, 0]]}}, "notes_on_the_results": {"notes": ["Through its 12 O, Ba shares faces with 6 Ba, 4 La and 4 Au, and corners with 12 Ba. Through its 6 O, La shares faces with 8 Ba, and corners with 6 Au. Through its 6 O, Au shares faces with 8 Ba, and corners with 6 La.", "No moments survive from a start with parallel spins.", "The band gap is direct, at X. The conduction bands are as low at Γ, to within 0.01 eV."]}, "run_times": {"relaxation_and_ground_state": ["The learned potential PET-MAD, first guess at the structure, which DFT may not use (10 atoms): 9 s on 4 vCPUs (AMD EPYC).", "Our DFT code, r²SCAN single point, 3 runs (10 atoms): from 6 s (4×4×4 k-mesh) to 8 s (6×6×6 k-mesh) on 4 vCPUs (AMD EPYC), summing to 21 s.", "Our DFT code, r²SCAN relaxation (10 atoms, 4×4×4 k-mesh, 5 steps): 9 s on 4 vCPUs (AMD EPYC).", "Our DFT code, r²SCAN single point with band energies, 2 runs (10 atoms, 4×4×4 k-mesh): 6 s (bands at 12 k-points) and 8 s (bands at 32 k-points) on 4 vCPUs (AMD EPYC).", "Our DFT code, r²SCAN+SOC single point with band energies (10 atoms, 4×4×4 k-mesh, bands at 9 k-points): 11 s on 4 vCPUs (AMD EPYC).", "Together these used 4.3 vCPU-minutes."]}}